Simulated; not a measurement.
{"formula": "Na4UO5", "space_group": "I4/m", "property": "orbital make-up of the electronic states", "method": {"name": "r²SCAN, with Löwdin's projections of the states", "program": "our DFT code", "known_error": "In our tests on 61 crystals, our DFT code and VASP agreed within 0.05 eV on a centre and 1 point on a share nine times in ten, but another choice of orbitals often changes a share by 10 to 60% of itself, and typically moves a centre by 0.1 eV, or by 0.3 for an early metal's d and 0.7 for a metal's p."}, "notes": ["Our DFT code projects the states on free atoms' orbitals, made orthogonal by Löwdin's method, and our own script averages over energy, so counts and shares are approximate.", "A shell's centre is the mean energy of the middle 80% of its filled states, over all its element's atoms, and its marks are the means around their 10% and 90% points. Its count includes its share of the bonds, so a formally empty shell has one too.", "What a shell has below the lowest energy that is counted, as in the 2s bands of N, O and F, is left out, so its count can be short.", "Energies are from the valence-band top, and states are counted down to −12 eV. A shell may have gaps between its marks, so its centre is a mean and needn't be a level. Weight in a distant band can pull a mark far out, and the centre too.", "In reality the 5f states of U are much changed by spin–orbit coupling and by correlation, which are left out, so their figures are only a rough guide.", "The shares of the highest filled and the lowest empty state are means over any states that are degenerate with them. Those within 0.3 eV can differ, since a flatter band nearby can outweigh that state.", "The rest of the states lies in shells that aren't named, such as most elements' outer s, or in no orbital, as between the atoms. Most metals' empty p shells aren't projected on, so their neighbours' counts and shares take in part of that weight.", "The d shell of U is wide enough to take in part of the neighbours' states, so its weight in the filled states can be too high.", "The remaining notes are on the crystal's structure and ground state.", "Where empty 5f levels set the gap, that in r²SCAN can be far narrower than a hybrid functional's, and we haven't tested it against measurement.", "With spin–orbit coupling a gap in r²SCAN is usually too narrow, so it needn't be nearer the real one than the gap without."], "structure": {"cell": {"a": 7.487, "c": 4.633}, "sites": [["Na", "8h", 0.1953, 0.4045, 0], ["U", "2a", 0, 0, 0], ["O", "2b", 0, 0, 0.5], ["O", "8h", 0.0795, 0.7418, 0]], "relaxed_in": "r²SCAN", "starting_structure": "a calculated one from the Materials Project"}, "values": {"filled_shells": {"U 6d": {"electrons_per_atom": 1.8, "centre_eV": -2.9, "lower_mark_eV": -3.4, "upper_mark_eV": -2.1}, "U 5f": {"electrons_per_atom": 2.5, "centre_eV": -1.57, "lower_mark_eV": -2.4, "upper_mark_eV": -0.4}, "O 2p": {"electrons_per_atom": 4.8, "centre_eV": -1.74, "lower_mark_eV": -3.1, "upper_mark_eV": -0.4}}, "shares_within_0.3_eV_of_the_valence_band_top_percent": {"O 2p": 81, "U 5f": 10, "the rest": 9}, "shares_within_0.3_eV_of_the_conduction_band_bottom_percent": {"U 5f": 100}, "shares_of_the_highest_filled_state_percent": {"O 2p": 82, "U 5f": 9, "the rest": 9}, "shares_of_the_lowest_empty_state_percent": {"U 5f": 100}}, "ground_state": {"method": "r²SCAN", "program": "our DFT code", "energy_above_hull_meV_per_atom": 0, "magnetic_order": "none"}, "notes_on_the_results": {"notes": ["The remaining notes are on the crystal's structure and ground state.", "An estimate puts this formula's other structure higher. It rests on a stored DFT result in our DFT code's r²SCAN."]}, "run_times": {"this_property": ["Our DFT code, r²SCAN single point with density of states (10 atoms, 7×7×7 k-mesh, 14×14×14 k-mesh for the density of states): 12 s on 16 vCPUs (AMD EPYC)."]}}